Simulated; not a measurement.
{"formula": "TiAl3", "space_group": "I4/mmm", "property": "dilute substitutional solute", "of": {"solute": "La"}, "method": {"name": "r²SCAN supercell, relaxed in a fixed cell and corrected for its strain", "program": "dft", "known_error": "In pure non-magnetic metals, plain r²SCAN missed 22 measured heats of solution by 0.13 eV on average and up to 0.5, 32 changes of volume by 0.6 Å³ and up to 3.8, with transition metals' the worst, and 18 bindings with a vacancy by 0.07 eV and up to 0.2, and all three heats at saturation were 0.3 to 0.7 eV too high; no compound was checked."}, "notes": ["One atom of La took the place of one of Ti or Al in a supercell of 64 atoms that repeats every 10.8 Å, and the atoms were relaxed in the fixed cell. Each of three unlike sites was calculated.", "No site between the atoms was calculated. Each relaxation kept its starting symmetry, so a lower form with less would have been missed. Zero-point motion and the entropy of vibrations are left out.", "An element's sites are numbered in the order in which the structure lists them."], "caution": "Some of these results are doubtful; see the notes after them.", "structure": {"cell": {"a": 3.824, "c": 8.562}, "sites": [["Ti", "2a", 0, 0, 0], ["Al", "2b", 0, 0, 0.5], ["Al", "4d", 0, 0.5, 0.25]], "relaxed_in": "r²SCAN", "starting_structure": "a calculated one from the Materials Project"}, "values": {"replaces": "Ti", "heat_of_solution_from_its_element_eV": 1.18, "chemical_potential_of_the_replaced_atom_for_that_heat_from_its_element_eV": -1.72, "heat_of_solution_at_saturation_eV": 3.1, "change_of_volume_Å3_per_solute_atom": 24.0, "strongest_binding_with_a_neighbouring_vacancy_that_is_not_rare_at_that_chemical_potential_eV": -0.25, "that_vacancy_is_of": "Ti"}, "ground_state": {"method": "r²SCAN", "program": "dft", "energy_above_hull_meV_per_atom": 9, "magnetic_order": "none"}, "notes_on_the_results": {"notes": ["Its heat of solution on Ti is 1.18 eV, counted from double hcp La (space group P6_3/mmc). That is for the growth of the host that favours the solute most, with a chemical potential, counted from the element at 0 K, of −1.72 eV for Ti, in equilibrium with elemental Al. It would be 2.26 eV on Al1 and 2.97 eV on Al2, in the growth that favours each. So those differences aren't site preferences. In a growth in which the host is poorest in Ti, the La prefers the site of Ti to that of Al1 by 1.40 eV. In a growth in which the host is poorest in Al, the La prefers the site of Ti to that of Al1 by 0.15 eV. At saturation the heat on Ti is 3.10 eV, with chemical potentials, counted from the elements at 0 K, of −1.84 eV for La and −1.64 eV for Ti, in equilibrium with solid LaAl₃ from the Materials Project. The higher that is, the less dissolves.", "Relaxing moves the nearest atoms: 12 Al by 0.12 Å outwards on average. By the cell's stress and the host's bulk modulus, each atom of La would swell the crystal by 24.0 Å³, or 154% of a mean atom's volume. For the fixed cell's strain, 0.13 eV has been taken off its energy there. For so large a misfit, larger cells changed the heats by up to 0.2 eV in our tests. No moment was put on the solute.", "Its binding energy with a vacancy of Ti at 3.82 Å is −0.25 eV, so they repel. There the La, which is on Ti, moves 0.03 Å away from the empty site. With other neighbours it is 1.41 eV for Al2 at 2.87 Å. Each is counted from the solute and the vacancy in cells of their own, with every cell corrected for its strain. With the vacancy of Al2 at 2.87 Å, the La has gone 44% of the way to that site, and the pair might part more easily by leaving it there. A lone vacancy takes 0.90 eV on Ti, 2.56 eV on Al1 and 2.82 eV on Al2, in the growth for which the heat of solution is given. A kind that takes over 0.3 eV more than the cheapest is rare, and its binding doesn't count.", "With a vacancy of Al1 at 2.70 Å, the La moves over half way into the empty site, and the cell lies 1.89 eV under the two apart. That can part into other defects than those two, so it isn't counted as a binding, though it may be bound.", "The remaining notes are on the crystal's structure and ground state.", "The crystal lies 9 meV per atom above another structure of this formula, in space group I4/mmm too but with its atoms arranged differently."]}, "run_times": {"this_property": ["Choice of a supercell: 3 s on 16 vCPUs (AMD EPYC).", "r²SCAN single point, 8 runs: from 6 s (4 atoms, 2,304 k-points) to 3.2 min (63 atoms, 144 k-points) on 4 vCPUs, summing to 9.9 min.", "r²SCAN single point, 13 runs: from 28 s (64 atoms, 16 k-points, spin-polarised) to 3.8 min (63 atoms, 144 k-points, spin-polarised) on 16 vCPUs, summing to 15 min.", "r²SCAN relaxation in a fixed cell, 17 runs (16 k-points): from 15 s (64 atoms, 4 steps) to 90 s (63 atoms, 10 steps) on 16 vCPUs, summing to 8.7 min.", "r²SCAN relaxation in a fixed cell, 3 runs (16 k-points): from 59 s (64 atoms, 4 steps) to 1.7 min (63 atoms, spin-polarised, 2 steps) on 4 vCPUs (Intel Xeon), summing to 3.8 min.", "Together these used 7.2 vCPU-hours.", "Its runs, timed or not, include those on the perfect crystal, but not any shared ones behind its elements' energies and its competing phases."]}}